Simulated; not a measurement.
{"formula": "Cs3CoO3", "space_group": "Cmcm", "property": "magnetic ground state among collinear orders", "method": {"name": "r²SCAN+U+rVV10 (U = 2.3 eV on Co)", "program": "dft", "known_error": "On oxides and halides with a U in our tests, it told rightly whether a magnet has a net moment or is an antiferromagnet in 158 of 184, missed measured ordered moments by 0.3 μB on average, and gave an order to 10 of 11 that really have none. Its competing phases and elements may have used any of our builds. Put on one zero, their energies agreed within 0.13 meV per atom in nine of ten, but about one magnetic run in fifty ended in another state."}, "notes": ["The moments are spins alone, and a site's is that within a sphere whose radius is about 0.4 of its atom's shortest bond.", "A label such as O2 counts that element's sites, in the structure's order.", "In our tests on oxides, the gap in r²SCAN with a U missed measured ones by 0.5 eV on average, and was about as often too wide as too narrow."], "caution": "Some of these results are doubtful; see the notes after them.", "structure": {"cell": {"a": 9.56, "b": 11.838, "c": 6.058}, "sites": [["Cs", "4c", 0, 0.1073, 0.25], ["Cs", "8g", 0.2002, 0.3871, 0.25], ["Co", "4c", 0, 0.7089, 0.25], ["O", "4c", 0, 0.8605, 0.25], ["O", "8g", 0.1653, 0.6424, 0.25]], "relaxed_in": "r²SCAN+U+rVV10 (U = 2.3 eV on Co)", "starting_structure": "a calculated one from the Alexandria database"}, "values": {"magnetic_order": "antiferromagnetic", "kind_of_order_is_decided_in_this_method": true, "net_moment_μB_per_formula_unit": 0.0, "site_moments_μB": {"Co": [2.65, -2.65], "O2": [0.33, -0.33], "O1": [0.29, -0.29]}, "list_of_orders": [{"order": "the ground state's order (spins opposed in half of the Co–Co pairs at 5.74 Å and half at 5.80 Å)", "energy_meV_per_magnetic_atom": -0.8}, {"order": "spins opposed in half of the Co–Co pairs at 5.74 Å and all at 5.80 Å", "energy_meV_per_magnetic_atom": -0.3}, {"order": "parallel spins", "energy_meV_per_magnetic_atom": 0}, {"order": "spins opposed in half of the Co–Co pairs at 5.74 Å and none at 5.80 Å", "energy_meV_per_magnetic_atom": 0.1}, {"order": "spins opposed in all of the Co–Co pairs at 5.74 Å and none at 5.80 Å", "energy_meV_per_magnetic_atom": 0.5}]}, "ground_state": {"method": "r²SCAN+U+rVV10", "program": "dft", "energy_above_hull_meV_per_atom": 0}, "notes_on_the_results": {"notes": ["By their coarse meshes of k-points, the list's energies can be several meV off.", "The crystal's relaxation began in space group P2_1/m with 14 atoms in the primitive cell, and ended within 0.03 Å of the higher symmetry of space group Cmcm.", "Spins are opposed in half of the Co–Co pairs at 5.74 Å and in half at 5.80 Å. The spins form alternating (111) layers, 4.7 Å apart.", "This is the lowest state found from eight collinear starts. The list's distances and energies, per Co, are from rougher runs with fewer k-points, on the structure relaxed from parallel spins. With the two compared states relaxed and with the full k-points, this state lies 0.7 meV per Co below parallel spins. The list leaves out further states, from +0.5 up.", "The electrons with a U may settle in several states, and this is the lowest that a search found in this cell."]}}